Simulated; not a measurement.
{"formula": "Sr2ScTaS6", "space_group": "P2_1/c", "property": "Bader charges", "method": {"name": "r²SCAN, with Bader's analysis of the density", "program": "our DFT code", "known_error": "In our tests on over 100 crystals, our DFT code's and VASP's mean charges of an element differed by 0.01 e in the median, and by about 0.3 e at most, in perchlorates, where our DFT code's match a calculation with all the electrons."}, "notes": ["A Bader charge is not an oxidation state: in a salt it's usually smaller, and in an alloy it also counts how the atoms share the space.", "Our own script averages the atoms' charges, and gives any maximum of the density on a bond between two like atoms of a non-metal or metalloid to those atoms.", "The values leave out spin–orbit coupling.", "The remaining notes are on the crystal's structure and ground state.", "The gap in r²SCAN is typically 20 to 30% too narrow, by our tests.", "With spin–orbit coupling a gap in r²SCAN is usually too narrow, so it needn't be nearer the real one than the gap without."], "structure": {"cell": {"a": 6.684, "b": 7.028, "c": 11.73, "beta": 124.59}, "sites": [["Sr", "4e", 0.2734, 0.0776, 0.75], ["Sc", "2a", 0, 0, 0], ["Ta", "2d", 0.5, 0, 0.5], ["S", "4e", 0.1662, 0.0139, 0.2561], ["S", "4e", 0.2465, 0.6918, 0.0456], ["S", "4e", 0.3574, 0.2049, 0.0457]], "relaxed_in": "r²SCAN", "starting_structure": "a calculated one from the Alexandria database"}, "values": {"mean_charges_e": {"Sr": 1.57, "Sc": 1.87, "Ta": 2.28, "S": -1.21}, "mean_basin_volumes_Å3": {"Sr": 18.4, "Sc": 10.1, "Ta": 11.9, "S": 28.0}}, "ground_state": {"method": "r²SCAN", "program": "our DFT code", "energy_above_hull_meV_per_atom": 33, "magnetic_order": "none"}, "run_times": {"this_property": ["Our DFT code, r²SCAN single point with Bader charges (20 atoms, 96 k-points): 16 s on 16 vCPUs (AMD EPYC)."]}}